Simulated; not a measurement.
{"formula": "LaAuGa3", "space_group": "Cmcm", "property": "electric field gradients and quadrupole couplings", "method": {"name": "r²SCAN", "program": "dft", "known_error": "These runs use's own PAW data, which differ from the ground state's."}, "notes": ["The gradients are for atoms at rest. Vzz is the tensor's principal value of largest size. A coupling is the size of eQVzz/h, for the isotope's tabulated quadrupole moment Q (Stone, IAEA, INDC(NDS)-0833, 2021). A site's number counts its element's sites in the structure's order.", "Spin–orbit coupling is left out, which can move the gradients at and beside Au. In our tests it moved some heavy elements' by next to nothing, and Bi's in Bi₂Se₃ by over half."], "caution": "Some of these results are doubtful; see the notes after them.", "values": {"sites": {"La": {"Vzz_1e21_V_per_m2": 6.86, "asymmetry": 0.06, "isotope": "139La", "quadrupole_coupling_size_MHz": 34.2, "highest_NQR_line_MHz": 7.32}, "Au": {"Vzz_1e21_V_per_m2": 2.58, "asymmetry": 0.66, "Vzz_axis": "along c", "isotope": "197Au", "quadrupole_coupling_size_MHz": 34.1, "highest_NQR_line_MHz": 18.3}, "Ga1": {"Vzz_1e21_V_per_m2": 1.39, "asymmetry": 0.21, "isotope": "69Ga", "quadrupole_coupling_size_MHz": 5.75, "highest_NQR_line_MHz": 2.9}, "Ga2": {"Vzz_1e21_V_per_m2": -5.92, "asymmetry": 0.08, "isotope": "69Ga", "quadrupole_coupling_size_MHz": 24.5, "highest_NQR_line_MHz": 12.3}}}, "structure": {"cell": {"a": 6.218, "b": 10.628, "c": 6.204}, "sites": [["La", "4c", 0, 0.2437, 0.25], ["Au", "4c", 0, 0.8774, 0.25], ["Ga", "4c", 0, 0.6401, 0.25], ["Ga", "8e", 0.2623, 0, 0]], "relaxed_in": "r²SCAN", "starting_structure": "a calculated one from the Alexandria database"}, "ground_state": {"method": "r²SCAN", "program": "dft", "energy_above_hull_meV_per_atom": 0, "magnetic_order": "none"}, "notes_on_the_results": {"notes": ["At Au, a coarser mesh of k-points changes the gradient by 9%.", "By Löwdin's projections in the DFT code, Au's d orbitals hold 9.52 electrons, and dxy + dx²−y² − (dxz + dyz)/2 − dz² is 0.00, with z along the axis of Vzz. These counts move charge from anions to cations, so they compare only between sites with like neighbours, and to about 0.03 electron. A positive imbalance makes Vzz more positive, but uneven p orbitals, which aren't counted, often outweigh it.", "The gradient at Au is less sure than the known error says. Those of linear gold(I) were 11 to 38% too small, and those of square-planar gold(III) up to 1.9 mm/s off, most of all where the measured one is near zero.", "At La, Ga1 and Ga2, a coarser mesh of k-points may change the gradient by up to a quarter, or by 0.04 × 10²¹ V/m² where it is small."]}, "run_times": {"this_property": ["r²SCAN single point with electric field gradients (10 atoms, 2,000 k-points): 1.7 min on 4 vCPUs (Intel Xeon).", "r²SCAN single point with electric field gradients on a coarser k-mesh as a check (10 atoms, 840 k-points): 89 s on 4 vCPUs (Intel Xeon).", "r²SCAN single point (10 atoms, 448 k-points): 35 s on 4 vCPUs (AMD EPYC).", "Together these used 15 vCPU-minutes."]}}